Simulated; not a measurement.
{"formula": "YCrOSe2", "space_group": "C2/m", "property": "relaxed structure and formation energy", "method": {"name": "r²SCAN", "program": "dft", "known_error": "On magnetic metals in our tests, it missed measured formation enthalpies by 0.08 eV per atom and volumes by 2% on average. Its competing phases and elements may have used any of our builds. Put on one zero, their energies agreed within 0.13 meV per atom in nine of ten, but about one magnetic run in fifty ended in another state."}, "notes": ["A learned potential took the relaxation's first steps, and DFT finished it. No distortion of lower symmetry was looked for, except any that an order of spins or orbitals brings, so the crystal may be unstable against one.", "The hull is built from a list of measured and predicted phases of these elements, in the same method. Most of those were relaxed by a learned potential and then loosely by DFT, which in a few left the potential's cell as it was.", "In our tests the cohesive energies of 22 transition metals missed by 0.4 eV per atom on average, and a compound carries its elements' errors in proportion.", "A label such as Cr1 counts that element's sites, in the structure's order.", "Our list of phases has no other structure of this formula, so none was compared.", "r²SCAN can give a metal moments that are too large, or that the real one lacks, and can choose the wrong order."], "caution": "Some of these results are doubtful; see the notes after them.", "structure": {"cell": {"a": 11.593, "b": 3.737, "c": 8.13, "beta": 91.82}, "sites": [["Y", "4i", 0.2283, 0, 0.3114], ["Cr", "2a", 0, 0, 0], ["Cr", "2d", 0, 0.5, 0.5], ["O", "4i", 0.3329, 0, 0.5584], ["Se", "4i", 0.0525, 0, 0.7018], ["Se", "4i", 0.3564, 0, 0.9637]], "relaxed_in": "r²SCAN", "before_relaxation": {"source": "a calculated one, made by putting other elements into a structure from the Materials Project or the Crystallography Open Database and relaxing it with the learned potential PET-OMat", "space_group": "C2/m", "cell": {"a": 11.646, "b": 3.778, "c": 8.17, "beta": 92.26}, "sites": [["Y", "4i", 0.2268, 0, 0.3137], ["Cr", "2a", 0, 0, 0], ["Cr", "2d", 0, 0.5, 0.5], ["O", "4i", 0.3311, 0, 0.5597], ["Se", "4i", 0.0543, 0, 0.7054], ["Se", "4i", 0.3561, 0, 0.9649]]}}, "values": {"formation_energy_eV_per_atom": -2.091, "energy_above_hull_meV_per_atom": 36, "cohesive_energy_eV_per_atom": 5.19, "band_gap_eV": 0.0, "states_at_fermi_level_per_eV_per_atom": 0.04, "unenhanced_sommerfeld_coefficient_mJ_per_K2_per_mol_of_atoms": 0.09, "density_g_per_cm3": 5.94, "volume_Å3_per_atom": 17.6, "magnetic_order": "antiferromagnetic", "kind_of_order_is_decided_in_this_method": false, "net_moment_μB_per_formula_unit": 0.0, "dimensions_of_bonding": 3, "is_polar": false, "nearest_neighbours_Å": {"Cr–O": 2.01, "Y–O": 2.27, "Cr–Se": 2.51}, "neighbours": {"Y": "3 O (2 at 2.27 and 1 at 2.31 Å) and 6 Se at 3.05 to 3.25 Å [1 more Se at 3.83 Å]", "Cr1": "6 Se (4 at 2.51 and 2 at 2.52 Å) [CrSe₆ octahedron, angles 84 to 96°]", "Cr2": "2 O at 2.01 Å (180° apart) and 4 Se at 2.55 Å [CrO₂Se₄ octahedron, angles 86 to 94°]", "O": "1 Cr at 2.01 Å and 3 Y (2 at 2.27 and 1 at 2.31 Å)", "Se1": "3 Cr (1 at 2.52 and 2 at 2.55 Å) and 3 Y (2 at 3.16 and 1 at 3.25 Å)", "Se2": "2 Cr at 2.51 Å (96° apart) and 3 Y (2 at 3.05 and 1 at 3.23 Å)"}, "shortest_distances_of_other_pairs_Å": {"Y–Cr": 3.46, "Y–Y": 3.61, "Cr–Cr": 3.74}, "lowest_mixture_of_other_formulas": [{"formula": "Cr2Se3", "space_group": "R-3", "share_of_atoms": 0.5, "formation_energy_eV_per_atom": -0.834, "structure_is_from": "the Materials Project"}, {"formula": "Y2O2Se", "space_group": "P-3m1", "share_of_atoms": 0.5, "formation_energy_eV_per_atom": -3.421, "structure_is_from": "the Materials Project"}], "energy_above_that_mixture_meV_per_atom": 36}, "notes_on_the_results": {"notes": ["The states at the Fermi level are averaged over about 0.1 eV. Its bands overlap so little that this average may be what gives it most of them, so they and the Sommerfeld coefficient are only rough.", "Through its 3 O and 6 Se, Y shares faces with 2 Y and 2 Cr, edges with 4 Y and 4 Cr, and corners with 4 Y and 4 Cr. Through its 6 Se, Cr1 shares faces with 2 Y, edges with 4 Y and 2 Cr, and corners with 4 Y and 4 Cr (Cr–Se–Cr 124°). Through its 2 O and 4 Se, Cr2 shares faces with 2 Y, edges with 4 Y and 2 Cr, and corners with 4 Y and 4 Cr (Cr–Se–Cr 124°).", "The formation energy is relative to hcp Y (ferromagnetic in r²SCAN, unlike the real metal; the moments lower that metal by about 40 meV per Y atom), antiferromagnetic bcc Cr, O₂ molecules and trigonal Se.", "The relaxed crystal is itself among the listed phases, one built by analogy with a form of CeCrOSe₂.", "The magnetic order is undecided, since the lowest states are too close to rank with confidence.", "Any gap is under 0.05 eV, as the valence and conduction bands touch or nearly do.", "Its bands, in r²SCAN, touch or overlap only slightly, and that functional can close a real gap."]}, "run_times": {"relaxation_and_ground_state": ["r²SCAN single point, 2 runs (10 atoms): 12 s (48 k-points, spin-polarised) and 19 s (288 k-points, light settings) on 4 vCPUs (AMD EPYC).", "r²SCAN single point, 15 runs (spin-polarised): from 9 s (10 atoms, 288 k-points, light settings) to 96 s (40 atoms, 96 k-points, light settings) on 16 vCPUs (AMD EPYC), summing to 6.9 min.", "r²SCAN relaxation (10 atoms, 240 k-points, spin-polarised, 6 steps): 24 s on 16 vCPUs (AMD EPYC).", "r²SCAN single point with band energies, 3 runs (20 atoms, 270 k-points, spin-polarised): from 31 s (bands at 10 k-points) to 59 s (bands at 206 k-points) on 16 vCPUs (AMD EPYC), summing to 2.0 min.", "Together these used 2.5 vCPU-hours."]}}